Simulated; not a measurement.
{"material": "amorphous Zr₆₉Si₂₆Hf₅ oxide", "nominal_atomic_percent": {"Hf": 1.67, "O": 66.67, "Si": 8.67, "Zr": 23.0}, "how_its_cells_were_made": "The learned potential PET-MAD-S 1.6 cooled 6 melts of about 100 atoms (starting temperature 3600 to 4300 K) at 79 to 95 K/ps, with its pressure corrected to DFT's, to 45% of their starting temperature, and then to 300 K in a few ps. VASP, in r²SCAN+rVV10 without spin, then relaxed each glass's atoms and volume at 0 K. Springs kept the hot anions from pairing. So fast a quench leaves more disorder than a real glass has, and the composition may really crystallise or unmix.", "cells": 6, "density": {"method": "The volume that VASP's r²SCAN+rVV10 gave after the learned potential's quench.", "known_error": "It was 4% from the measured density (root mean square) in 45 oxide glasses and dense films.", "g_per_cm3": 4.81}, "thermal_conductivity": {"method": "Calculated by the harmonic theory of Allen and Feldman, in r²SCAN+rVV10 without spin, by our plane-wave PAW DFT code. That relaxed each cell's atoms again at its volume, to 0.003 eV/Å, and found its force constants by perturbation theory, at 500 eV and Γ. They were interpolated to 4×4×4 wavevectors, with the long-ranged forces of the Born charges. A mode's diffusivity sums its couplings to the others by the heat flux, and we gave that sum's delta function a Gaussian's standard deviation of 1.2 meV, which is four spacings of the lower half of the modes. The modes have Bose–Einstein statistics, and the structure is frozen at every temperature. Anharmonicity, the long free paths of sound waves, any electrons' heat and a film's interfaces are left out.", "known_error": "It usually reads low, and it failed its check on films. For about 55 bulk oxide glasses at room temperature, it gave a median 0.8 of the measured value, and 0.65 to 1.1 for eight in ten. About a quarter of those were measured as diffusivities, which we multiplied by our own heat capacities. For 19 oxide and nitride films the median was 0.8 too, but that range was 0.5 to 1.6, and it predicted the changes between one laboratory's films no better than assuming none. In–Zn and In–Ga–Zn oxides read 0.45 to 0.75, and no oxide of Hf or Zr could be checked. Other temperatures are nearly unchecked, and the cold values can be much lower still, as Si₃N₄'s was at 100 K.", "numerical_tests": "In tests on three to fourteen oxide cells each, other k-points, a higher cutoff or HSE06 moved the value at 300 K by under 2%. Twice the atoms moved Al₂O₃'s by 2%, and SiO₂'s by −1 ± 8%. VASP's force constants, with our own sum, agreed within 3% in two cells.", "cautions": ["Some of these results are doubtful; see the notes after them."], "at_300_k_w_per_m_k": 0.885, "its_standard_error_over_the_cells": 0.03, "by_cell_at_300_k_w_per_m_k": {"1": 0.762, "2": 0.888, "3": 0.957, "4": 0.805, "5": 0.957, "6": 0.94}, "thermal_diffusivity_at_300_k_mm2_per_s": 0.382, "by_temperature_w_per_m_k": {"100 K": 0.434, "150 K": 0.609, "200 K": 0.733, "250 K": 0.822, "300 K": 0.885, "400 K": 0.965, "500 K": 1.01, "600 K": 1.04}, "notes_on_the_results": {"cautions": ["In cell 1, some interpolated modes away from Γ are imaginary, and are left out."]}}, "minimum_thermal_conductivity": {"method": "Cahill and Pohl's formula, for comparison, with the speeds of sound from Voigt's averages of VASP's r²SCAN+rVV10 elastic constants. For those a learned potential proposed how the ions follow a strain.", "known_error": "For about 75 oxides and nitrides, the value at 300 K was a median 1.0 times the measured one, and 0.7 to 1.6 for eight in ten. Such cells' Young's moduli average about a fifth under the measured ones, so the speeds are probably a tenth low.", "longitudinal_and_transverse_speeds_km_per_s": [5.63, 3.06], "at_300_k_w_per_m_k": 1.0, "at_high_temperature_w_per_m_k": 1.2}, "thermodynamics": {"method": "Our harmonic sums over the same r²SCAN+rVV10 modes of our DFT code, at constant volume.", "known_error": "They weren't checked against measurements. They leave out anharmonicity, expansion, the glass transition and the configurational entropy.", "heat_capacity_j_per_g_k": {"100 K": 0.183, "150 K": 0.287, "200 K": 0.37, "250 K": 0.433, "300 K": 0.48, "400 K": 0.544, "500 K": 0.582, "600 K": 0.606}, "vibrational_entropy_at_300_k_j_per_k_and_mole_of_atoms": 17.6, "zero_point_energy_mev_per_atom": 77.4}, "vibrations": {"method": "Our sums over the same harmonic r²SCAN+rVV10 modes and Allen–Feldman diffusivities of our DFT code, with the cells pooled. A participation ratio is 1 where all atoms share a mode's energy equally.", "known_error": "They weren't checked against measurements. In four cells of various glasses, VASP's wavenumbers agreed within about 5 cm⁻¹ (root mean square). So small a cell describes the lowest band poorly, and overstates a localised mode's participation ratio.", "columns": ["per cent of the modes", "their mean diffusivity in mm²/s", "per cent of the conductivity at 300 K", "their mean participation ratio at Γ", "per cent of the infrared intensity at Γ, by the Born charges of every cell"], "by_wavenumber_per_cm": {"0 to 100": [6.2, 0.744, 16.7, 0.26, 0.7], "100 to 200": [16.6, 0.484, 28.2, 0.36, 4.3], "200 to 300": [16.9, 0.382, 21.1, 0.43, 13.0], "300 to 400": [14.5, 0.294, 12.6, 0.4, 17.8], "400 to 500": [13.5, 0.278, 9.4, 0.36, 19.4], "500 to 600": [11.1, 0.272, 6.4, 0.33, 14.2], "600 to 700": [6.3, 0.304, 3.3, 0.26, 5.4], "700 to 800": [4.4, 0.167, 1.0, 0.15, 4.6], "800 to 900": [3.4, 0.142, 0.5, 0.09, 5.3], "900 to 1000": [4.5, 0.147, 0.5, 0.09, 9.5], "1000 to 1100": [2.0, 0.156, 0.2, 0.06, 4.4], "1100 to 1200": [0.5, 0.082, 0.0, 0.03, 1.4]}}, "dielectric_response": {"method": "Perturbation theory in r²SCAN+rVV10 by our DFT code, on a shifted 2×2×2 mesh, with the ions' part from the harmonic modes at Γ. One soft mode can dominate that part in a cell, so these are medians over every cell.", "known_error": "These weren't themselves checked against measurements. In 356 oxide cells both constants were a median 2% above those of a method in VASP, whose static constant erred by about 25% against measured oxides. That one was 1.6 to 1.8 times too high for five of nine films with much La or Zr, and only 0.4 to 0.6 of the four highest measured constants, those of Nb₂O₅, SrTa₂O₆, LaLuO₃ and a bismuth borate.", "electronic_dielectric_constant": 3.98, "static_dielectric_constant": 17.1, "mean_born_charges_e": {"Hf": 5.12, "O": -2.34, "Si": 3.62, "Zr": 5.05}}, "run_times": ["r²SCAN+rVV10 relaxation, perturbation theory with a field and Allen–Feldman sums in our DFT code, 6 runs (99 to 102 atoms): 536 to 688 s each on 16 vCPUs (AMD EPYC)."]}